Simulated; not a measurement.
{"formula": "KPbB5O9", "space_group": "P2_1/c", "property": "electric field gradients and quadrupole couplings", "method": {"name": "r²SCAN", "program": "dft", "known_error": "In our tests on 74 crystals, 83 quadrupole couplings of various elements lay typically 10% from the measured ones, and within 25% four times in five, though small ones can be far off."}, "notes": ["The gradients are for atoms at rest. Vzz is the tensor's principal value of largest size. A coupling is the size of eQVzz/h, for the isotope's tabulated quadrupole moment Q (Stone, IAEA, INDC(NDS)-0833, 2021). A site's number counts its element's sites in the structure's order.", "Spin–orbit coupling is left out, which can move the gradients at and beside Pb. In our tests it moved some heavy elements' by next to nothing, and Bi's in Bi₂Se₃ by over half.", "We haven't compared a gradient at Pb with measurement, so the known error doesn't cover it.", "The remaining notes are on the crystal's structure and ground state.", "The gap in r²SCAN is typically 20 to 30% too narrow, by our tests.", "With spin–orbit coupling a gap in r²SCAN is usually too narrow, so it needn't be nearer the real one than the gap without."], "caution": "Some of these results are doubtful; see the notes after them.", "structure": {"cell": {"a": 6.736, "b": 8.43, "c": 13.728, "beta": 94.61}, "sites": [["K", "4e", 0.0149, 0.1489, 0.0972], ["Pb", "4e", 0.4081, 0.0189, 0.7313], ["B", "4e", 0.0257, 0.7087, 0.6839], ["B", "4e", 0.115, 0.0175, 0.311], ["B", "4e", 0.3189, 0.23, 0.3949], ["B", "4e", 0.3213, 0.6833, 0.5739], ["B", "4e", 0.4606, 0.1731, 0.0589], ["O", "4e", 0.0455, 0.6176, 0.2062], ["O", "4e", 0.1188, 0.6298, 0.7708], ["O", "4e", 0.1309, 0.6692, 0.5969], ["O", "4e", 0.1824, 0.1659, 0.8368], ["O", "4e", 0.2791, 0.0633, 0.3691], ["O", "4e", 0.3151, 0.2466, -0.0006], ["O", "4e", 0.356, 0.6432, 0.4791], ["O", "4e", 0.4295, 0.1334, 0.1513], ["O", "4e", 0.4748, 0.736, 0.6374]], "relaxed_in": "r²SCAN", "starting_structure": "a calculated one from the Materials Cloud three-dimensional crystals database, as copied in the data set Massive Atomic Diversity"}, "values": {"sites": {"K": {"Vzz_1e21_V_per_m2": 2.39, "asymmetry": 0.8, "isotope": "39K", "quadrupole_coupling_size_MHz": 3.49, "highest_NQR_line_MHz": 1.92}, "Pb": {"Vzz_1e21_V_per_m2": -30.8, "asymmetry": 0.76}, "B1": {"Vzz_1e21_V_per_m2": -0.34, "asymmetry": 0.56, "Vzz_axis": "at 20° to its shortest bond (to O)", "isotope": "11B", "quadrupole_coupling_size_MHz": 0.334, "highest_NQR_line_MHz": 0.176}, "B2": {"Vzz_1e21_V_per_m2": 2.5, "asymmetry": 0.15, "Vzz_axis": "at 88° to its shortest bond (to O)", "isotope": "11B", "quadrupole_coupling_size_MHz": 2.45, "highest_NQR_line_MHz": 1.23}, "B3": {"Vzz_1e21_V_per_m2": 0.58, "asymmetry": 0.77, "Vzz_axis": "towards a neighbouring O", "isotope": "11B", "quadrupole_coupling_size_MHz": 0.573, "highest_NQR_line_MHz": 0.314}, "B4": {"Vzz_1e21_V_per_m2": 2.56, "asymmetry": 0.22, "Vzz_axis": "at 90° to its shortest bond (to O)", "isotope": "11B", "quadrupole_coupling_size_MHz": 2.51, "highest_NQR_line_MHz": 1.27}, "B5": {"Vzz_1e21_V_per_m2": 2.51, "asymmetry": 0.46, "Vzz_axis": "at 90° to its shortest bond (to O)", "isotope": "11B", "quadrupole_coupling_size_MHz": 2.46, "highest_NQR_line_MHz": 1.27}, "O1": {"Vzz_1e21_V_per_m2": 7.63, "asymmetry": 0.6, "isotope": "17O", "quadrupole_coupling_size_MHz": 4.73, "highest_NQR_line_MHz": 1.34}, "O2": {"Vzz_1e21_V_per_m2": 9.76, "asymmetry": 0.4, "isotope": "17O", "quadrupole_coupling_size_MHz": 6.04, "highest_NQR_line_MHz": 1.76}, "O3": {"Vzz_1e21_V_per_m2": 9.31, "asymmetry": 0.27, "isotope": "17O", "quadrupole_coupling_size_MHz": 5.76, "highest_NQR_line_MHz": 1.7}, "O4": {"Vzz_1e21_V_per_m2": -8.98, "asymmetry": 0.95, "isotope": "17O", "quadrupole_coupling_size_MHz": 5.56, "highest_NQR_line_MHz": 1.48}, "O5": {"Vzz_1e21_V_per_m2": 7.92, "asymmetry": 0.08, "isotope": "17O", "quadrupole_coupling_size_MHz": 4.91, "highest_NQR_line_MHz": 1.47}, "O6": {"Vzz_1e21_V_per_m2": 8.99, "asymmetry": 0.23, "isotope": "17O", "quadrupole_coupling_size_MHz": 5.56, "highest_NQR_line_MHz": 1.65}, "O7": {"Vzz_1e21_V_per_m2": 7.95, "asymmetry": 0.44, "isotope": "17O", "quadrupole_coupling_size_MHz": 4.92, "highest_NQR_line_MHz": 1.43}, "O8": {"Vzz_1e21_V_per_m2": 5.8, "asymmetry": 0.81, "isotope": "17O", "quadrupole_coupling_size_MHz": 3.59, "highest_NQR_line_MHz": 0.98}, "O9": {"Vzz_1e21_V_per_m2": 7.14, "asymmetry": 0.27, "isotope": "17O", "quadrupole_coupling_size_MHz": 4.42, "highest_NQR_line_MHz": 1.31}}}, "ground_state": {"method": "r²SCAN", "program": "dft", "energy_above_hull_meV_per_atom": 0, "magnetic_order": "none"}, "notes_on_the_results": {"notes": ["By Löwdin's projections, B2's p orbital along the axis of Vzz holds 0.54 electrons, and the two across it 0.62 each on average; B4's p orbital along the axis of Vzz holds 0.52 electrons, and the two across it 0.62 each on average; B5's p orbital along the axis of Vzz holds 0.54 electrons, and the two across it 0.62 each on average. These counts move charge from anions to cations, so they compare only between sites with like neighbours, and to about 0.03 electron. In our tests an imbalance of under 0.2 electron followed the gradient poorly.", "Where the asymmetry is near 1, Vzz's sign and axis say little.", "The remaining notes are on the crystal's structure and ground state.", "The ground state's band edges weren't searched for again with spin–orbit coupling, so its gap with that may be too wide."]}, "run_times": {"this_property": ["r²SCAN single point with electric field gradients (64 atoms, 48 k-points): 23 s on 16 vCPUs (AMD EPYC).", "r²SCAN single point (64 atoms, 48 k-points): 56 s on 16 vCPUs (AMD EPYC).", "Together these used 21 vCPU-minutes."]}}